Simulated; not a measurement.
{"film": "amorphous Y₂Si₂O₇", "gas": "He", "method": "Plane-wave PAW DFT in VASP 6.6.1, at Γ, in fixed periodic cells with one neutral molecule or atom of the gas. The learned potential PET-MAD-S 1.6, with D3, proposed the sites and paths, and chose the optimiser's steps. Any structure here was then relaxed on r²SCAN+rVV10's own forces, with a cutoff of 400 eV and VASP's standard PAW datasets for most non-metals. Those settings also gave the vibrations, and leave multiple bonds such as N₂'s about 1% too long. Energies are single points at those structures, with more accurate datasets and a cutoff of 600 eV, in r²SCAN+rVV10, rev-vdW-DF2, PBE0-D3(BJ) and r²SCAN. The last lacks long-range dispersion, and any of them may prefer another site or path than the first's. Spin is assumed to be absent. Energies have no zero-point or thermal term, unless they say so.", "cells": "The film is modelled by 5 periodic cells, with no surface, which were chosen from 8 for a low energy and a wide gap. They were quenched from the melt, with springs to keep hot anions from pairing: 5 by the learned potential NEP89, under 1 GPa, at a median of about 9 K/ps. The learned potential PET-MAD-S 1.6 then annealed each briefly and kept whichever of 210 or more local disturbances lowered it, and r²SCAN+rVV10 relaxed it to zero stress. This case tried 5 of them, with their atoms relaxed again in VASP.", "check_against_measurements": "This case has no verdict of its own. r²SCAN+rVV10's medians, with zero-point energy, were compared with measurements by marks that were set beforehand. For He, Ne, H₂, O₂, Ar and N₂ in plain, melt-quenched amorphous SiO₂ they're 0.07 eV from silica glass's heats of solution on average, and five bind too strongly. That passes the mark of 0.1 eV, but is 64% of their mean size, so it shows little more than that they're small. SiO₂ of ordinary density that was built by bond switching does the same.", "known_errors": "These are in r²SCAN+rVV10, with percentages of the values' mean size. A case's cells scatter by 0.12 eV (33%) on average, as a standard deviation, so a median of five is itself rough. In cells of 22 films, nearly all of light elements, eight k-points, relaxing at the final settings, or single points in a second code (our DFT code) each moved the value by at most 0.006 eV (under 2%) on average, as did eight copies of the cell with one molecule, in the learned potential. A harder search from another seed found a site more than 0.05 eV lower in 1 of 30 cells, by 0.38 eV (57% of that one).", "film_alone": {"atoms_in_a_cell": {"O": 70, "Si": 20, "Y": 20}, "density_g_per_cm3": 4.0, "median_gap_at_Γ_eV": {"r²SCAN+rVV10": 4.72, "rev-vdW-DF2": 4.17, "PBE0-D3(BJ)": 6.71, "r²SCAN": 4.83}}, "definitions": "A cell's energy of solution is that of moving one molecule or atom from the vacuum to the lowest site found in that cell, and is negative where it binds. The gas has to stay whole, with no new covalent bond, though it may bind to a metal's ion, and H₂O, NH₃, HF and H₂ to any cation. The potential relaxed it from dozens of starts in each cell, and r²SCAN+rVV10 from the lowest few of those. A real film also has rare sites that cells so small lack, which could hold the first of a gas more tightly. The gas's vibrations are harmonic, with the film held. One whose force constant is negative or under 0.05 eV/Å² is listed as soft, and is raised to that wherever it's used. The film's strain energy is that of its atoms as they stand, with the gas taken away, minus the relaxed film's. Two of the film's atoms count as bonded up to 0.33 Å beyond their covalent radii's sum, but not a metal to a metal, Si or Ge, nor two cations that only share an edge. A bond is listed as broken or made only if their distance also changes by more than 0.5 Å.", "cells_with_a_value": 5, "median_energy_of_solution_eV": {"r²SCAN+rVV10": 0.04, "rev-vdW-DF2": 0.07, "PBE0-D3(BJ)": 0.04, "r²SCAN": 0.1}, "methods_with_dispersion_agree": {"on_the_sign": true, "spread_eV": 0.03}, "r²SCAN+rVV10's_median_with_the_gas's_zero-point_energy_eV": 0.08, "by_cell": {"cell 1": {"energy_above_the_free_gas_eV": {"r²SCAN+rVV10": 0.02, "rev-vdW-DF2": 0.04, "PBE0-D3(BJ)": 0.01, "r²SCAN": 0.08}, "r²SCAN+rVV10": {"zero-point_energy_above_the_free_gas's_eV": 0.03, "gas's_wavenumbers_per_cm": ["soft", 220, 240], "nearest_contacts_Å": "He···O 2.60, He···O 2.74, He···O 2.77, He···Si 2.78, He···O 2.89, He···O 2.92", "gas's_Bader_charge": -0.02, "from_its_centre_to_the_untouched_film's_nearest_atom_Å": 2.57, "film's_largest_move_Å": "O 0.04", "film's_strain_energy_eV": 0.0, "film's_bonds_changed": "none", "film's_atoms_within_4_Å_of_that_centre": "O -1.71 1.97 0.01; O 0.86 -2.31 1.19; O 1.27 -0.66 -2.37; Si 0.10 -1.44 2.38; O -1.49 -1.38 2.05; O 0.72 -0.02 2.83; O 0.66 2.06 -2.19; O 2.57 1.65 0.66; O -1.76 0.44 -2.72; Y 2.71 0.83 -1.74; O -3.12 -1.11 -0.88; O 0.54 3.32 1.10; Y 1.93 -2.55 -1.65; Si -2.60 -0.87 -2.38; O -2.08 1.52 2.60; Y -1.75 2.54 -2.03; Si -2.41 2.47 1.33; O 3.56 -0.84 -0.61; Y 0.01 2.11 3.16; Y 0.14 0.43 -3.87; O -1.57 -2.05 -2.94; Si 2.12 3.08 1.30"}}, "cell 2": {"energy_above_the_free_gas_eV": {"r²SCAN+rVV10": 0.04, "rev-vdW-DF2": 0.07, "PBE0-D3(BJ)": 0.03, "r²SCAN": 0.1}, "r²SCAN+rVV10": {"zero-point_energy_above_the_free_gas's_eV": 0.04, "gas's_wavenumbers_per_cm": [160, 240, 300], "nearest_contacts_Å": "He···Y 2.54, He···O 2.57, He···O 2.60, He···O 2.67, He···O 2.85, He···O 2.86", "gas's_Bader_charge": -0.02, "from_its_centre_to_the_untouched_film's_nearest_atom_Å": 2.54, "film's_largest_move_Å": "O 0.06", "film's_strain_energy_eV": 0.01, "film's_bonds_changed": "none", "film's_atoms_within_4_Å_of_that_centre": "Y -0.78 0.80 2.29; O -0.06 -1.97 -1.65; O 0.55 2.10 -1.45; O 1.07 -0.49 2.39; O -0.22 2.63 1.07; O -2.69 -0.93 -0.15; O -2.42 1.44 0.90; O 2.36 -1.81 -0.56; Si 0.74 3.06 -0.13; Si 1.26 -2.80 -1.19; Si -3.24 0.59 -0.15; O 1.69 0.18 -2.87; Si 0.87 1.63 -2.96; Y -1.79 -2.98 -0.61; Si 2.63 -0.08 2.46; O 2.22 2.84 0.52; O -2.59 -0.42 2.73; O -3.12 1.47 -1.57; O 3.62 -0.22 1.17; O -0.49 1.09 -3.69; O -2.32 -0.93 -3.07; Y -0.30 -1.27 -3.74"}}, "cell 3": {"energy_above_the_free_gas_eV": {"r²SCAN+rVV10": 0.03, "rev-vdW-DF2": 0.08, "PBE0-D3(BJ)": 0.06, "r²SCAN": 0.09}, "r²SCAN+rVV10": {"zero-point_energy_above_the_free_gas's_eV": 0.05, "gas's_wavenumbers_per_cm": [180, 270, 280], "nearest_contacts_Å": "He···O 2.54, He···Y 2.60, He···Y 2.64, He···O 2.68, He···O 2.75, He···O 2.76", "gas's_Bader_charge": -0.02, "from_its_centre_to_the_untouched_film's_nearest_atom_Å": 2.51, "film's_largest_move_Å": "O 0.03", "film's_strain_energy_eV": 0.0, "film's_bonds_changed": "none", "film's_atoms_within_4_Å_of_that_centre": "O -1.26 1.29 1.79; Y 2.08 1.50 -0.42; Y -1.29 0.29 -2.28; O 2.35 -0.85 -0.96; O 1.39 1.61 1.75; O 0.68 1.44 -2.26; O -2.23 -1.37 -1.03; O 0.06 -2.84 -0.11; O -1.67 -1.82 1.41; Si -1.49 -2.43 -0.07; O -0.04 -1.64 -2.73; Si 0.06 1.80 2.63; O -2.95 1.30 -1.28; O 2.19 -1.79 2.27; O 1.01 3.50 0.00; Y 1.44 -2.96 -1.77; Si -2.78 1.54 2.29"}}, "cell 4": {"energy_above_the_free_gas_eV": {"r²SCAN+rVV10": 0.04, "rev-vdW-DF2": 0.06, "PBE0-D3(BJ)": 0.04, "r²SCAN": 0.1}, "r²SCAN+rVV10": {"zero-point_energy_above_the_free_gas's_eV": 0.04, "gas's_wavenumbers_per_cm": [120, 170, 300], "nearest_contacts_Å": "He···O 2.60, He···O 2.66, He···O 2.74, He···O 2.84, He···O 2.92, He···Y 2.97", "gas's_Bader_charge": -0.02, "from_its_centre_to_the_untouched_film's_nearest_atom_Å": 2.56, "film's_largest_move_Å": "O 0.04", "film's_strain_energy_eV": 0.01, "film's_bonds_changed": "none", "film's_atoms_within_4_Å_of_that_centre": "O -1.58 2.03 0.42; O 0.58 -2.24 -1.31; O 2.20 -1.52 0.64; O 1.44 2.24 0.97; O -0.59 1.53 -2.41; Y 1.22 2.23 -1.53; O -1.50 -1.73 1.94; O 1.15 -0.39 2.74; O -3.04 -0.33 0.32; Si 2.08 -2.25 -0.80; O 2.94 0.90 -0.79; Y 0.52 -2.47 2.02; Y 2.85 0.43 1.46; Si -3.00 1.31 0.18; O -1.89 -0.67 -2.97; Si -2.90 -1.04 1.87; Y -0.46 3.06 2.09; Si -0.89 0.47 -3.62; O -0.58 1.46 3.61; O 0.46 -0.48 -3.89; O 3.12 -1.51 -1.92; O -3.39 1.57 -1.39"}}, "cell 5": {"energy_above_the_free_gas_eV": {"r²SCAN+rVV10": 0.05, "rev-vdW-DF2": 0.07, "PBE0-D3(BJ)": 0.04, "r²SCAN": 0.1}, "r²SCAN+rVV10": {"zero-point_energy_above_the_free_gas's_eV": 0.04, "gas's_wavenumbers_per_cm": [140, 210, 270], "nearest_contacts_Å": "He···O 2.59, He···O 2.61, He···O 2.67, He···O 2.70, He···O 2.80, He···Y 2.88", "gas's_Bader_charge": -0.02, "from_its_centre_to_the_untouched_film's_nearest_atom_Å": 2.57, "film's_largest_move_Å": "O 0.06", "film's_strain_energy_eV": 0.0, "film's_bonds_changed": "none", "film's_atoms_within_4_Å_of_that_centre": "O 2.58 -0.28 0.05; O -1.36 -1.71 1.43; O -1.72 -0.81 -1.88; O 0.14 2.45 1.13; O -1.33 2.27 -0.94; Y 1.80 1.09 1.97; O 0.45 -2.34 -2.05; Si -0.16 3.20 -0.30; Y -2.77 -1.82 -0.36; Si -0.80 -1.58 -2.89; O -0.24 0.66 3.53; O 1.66 -0.88 3.09; O 1.06 3.17 -1.39; Y 2.79 1.73 -1.56; O 1.10 -3.44 0.44; Si 0.24 -3.62 -0.93; O 2.94 2.39 0.52; Y 2.58 -2.41 1.79; Si -2.81 2.37 -1.54; O -1.31 -3.72 -0.58"}}}, "run_times": ["r²SCAN+rVV10 relaxation and vibrations of the free gas, in VASP (1 atoms): 45 s on 16 vCPUs (AMD EPYC).", "single points in r²SCAN+rVV10, then rev-vdW-DF2, then r²SCAN, then PBE0-D3(BJ), in VASP, 16 runs (1 to 111 atoms): 185 to 3,004 s each on 16 vCPUs (AMD EPYC, Intel Xeon).", "r²SCAN+rVV10 relaxation of the film alone, in VASP, 9 runs (110 atoms): 250 to 1,769 s each on 16 vCPUs (AMD EPYC, Intel Xeon).", "the search for sites and paths with the learned potential PET-MAD-S 1.6, 5 runs (111 atoms): 1,271 to 2,901 s each on 16 vCPUs (AMD EPYC, Intel Xeon).", "r²SCAN+rVV10 relaxation of the gas at a site, in VASP, 19 runs (111 atoms): 211 to 722 s each on 16 vCPUs (AMD EPYC, Intel Xeon).", "r²SCAN+rVV10 search for the saddle at a top, in VASP, 28 runs (111 atoms): 360 to 2,164 s each on 16 vCPUs (AMD EPYC, Intel Xeon).", "r²SCAN+rVV10 relaxations from both sides of the highest top, in VASP, 5 runs (111 atoms): 1,543 to 3,308 s each on 16 vCPUs (AMD EPYC).", "single points in r²SCAN+rVV10, in VASP, 10 runs (110 atoms): 297 to 445 s each on 16 vCPUs (AMD EPYC, Intel Xeon).", "r²SCAN+rVV10 vibrations of the gas in the held film, in VASP, 10 runs (111 atoms): 339 to 1,314 s each on 16 vCPUs (AMD EPYC, Intel Xeon)."]}